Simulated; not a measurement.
{"step": "SiICH2CHCH2* → SiCH2CHCH2* + I*", "face": "PtSi(011)", "about": "Part of a network of reactions for the thermal atomic layer deposition of PtSi on itself. The slab was cut from the crystal at rev-vdW-DF2's lattice (a = 5.657, b = 3.626, c = 5.967 Å), and is 8.2 Å thick, with its lowest 50% of atoms held and Si outermost. In rev-vdW-DF2 it had the lowest surface energy of 37 endings of 9 low-index faces that aren't polar, each in its smallest cell, at chemical potentials midway between those of the film's equilibria with its two neighbouring solids. In rev-vdW-DF2's tests of this slab with Cl, CO and an adatom, a finer k-mesh than the energies' moved an energy of adsorption by up to 0.02 eV (1.4%), and more held layers by 0.11 eV (9.7%), where the percentages are of those energies' mean size.", "method": "Plane-wave PAW DFT in our DFT code. rev-vdW-DF2 made the structures and vibrations, from starts that learned potentials proposed, and r²SCAN+rVV10, optB88-vdW and RPBE are single points on those structures. optB88-vdW is close kin to rev-vdW-DF2, so their agreement shows little, and RPBE has no dispersion, so it binds large fragments too weakly. A star marks what is adsorbed. Each fragment is alone in its cell on a clean face, where a film that grows is crowded and rough. Energies are electronic, with no zero-point energy unless they say so. The slab is Pt48Si48, with its lowest 48 atoms held, in a cell of 1.58 nm² by 25 Å, with a dipole correction. Its k-mesh is 2×2 shifted for structures and 2×2 shifted for energies, which are extrapolated from a Gaussian smearing of 0.2 eV. Each energy had a search for lower electronic states. rev-vdW-DF2's also tested for a magnet, and the other methods have spin only where it found one. Wavenumbers are with the slab held still, so by the reduced mass the stretch of a bond to one of its atoms is too low, by up to about half where that atom is much the lighter. Reactants and products are each at their lowest found, and apart, from runs that aren't among those timed here. Atoms count as bonded within 1.22 times the sum of their covalent radii plus 0.1 Å, and hollows of different stacking aren't told apart.", "search": "The learned potential PET-MAD began 18 scans and 40 guesses with the bonds half made, and refined the lowest, which it also tried at 24 other places. Another learned potential climbed from 32 copies of the lowest tops. DFT tried 3 of the lowest paths, and a lower one may exist. Moves between sites and conformers are taken to be faster than the step. One calculator jumped between all these structures, which is the likely cause of any warning on its trajectory's energy.", "known_errors": ["Against 15 barriers of small molecules on Ru, Rh, Ir and NiAl, derived from measurements (three are those of functionals that match molecular beams, one of them RPBE), the mean absolute error was 0.41 eV (46% of the mean size) in rev-vdW-DF2, 0.50 (55%) in r²SCAN+rVV10, 0.35 (39%) in optB88-vdW and 0.16 (18%) in RPBE. On average rev-vdW-DF2 put the 7 from the gas 0.56 eV (77%) too low, the 5 splittings on the surface 0.29 eV (31%) too low and the 3 recombinations 0.28 eV (22%) too high. In rev-vdW-DF2, 29 differences between them of over 0.2 eV (0.87 on average) were 58% off, and 86% had the right sign. So rev-vdW-DF2 missed our pass mark (0.2 eV and 25%, with differences under 50% off and 85% right in sign). RPBE met it. Trends between faces are barely tested. No measured case had a halogen, a precursor or a large ligand, or was on Mo or a silicide.", "A random 162 steps were searched again on PET-MAD alone, about three times as hard and from another seed. In rev-vdW-DF2 its top was over 0.1 eV lower (about 14% of a typical barrier) in 24, and that much higher in 11. Only 10 of the lower ones were converged saddles that lead to the products, and those were at most 0.5 eV lower.", "As a test of the program alone, VASP made r²SCAN+rVV10 single points on the same structures for 1099 steps of smaller fragments without spin. Its barriers differed from our DFT code's by a mean 0.004 eV (0.6% of their mean size), and by at most 0.03."], "outcome": "The top is a saddle that was converged on DFT's forces, with a negative curvature along its mode. DFT relaxations from its two sides gave the structures before and after it. Those could stop at 0.05 eV/Å, so either may be a shelf and no true minimum.", "top_above_the_reactants_eV": {"rev-vdW-DF2": 0.4, "r²SCAN+rVV10": 0.46, "optB88-vdW": 0.46, "RPBE": 0.45, "range": "0.06 eV, 14% of their mean size (0.06 eV without RPBE)"}, "reaction_energy_eV": {"rev-vdW-DF2": -0.23, "r²SCAN+rVV10": -0.28, "optB88-vdW": -0.14, "RPBE": -0.36, "range": "0.22 eV, 87% of their mean size (0.14 eV without RPBE)", "signs": "agree"}, "rates": {"about": "By transition-state theory, at kT/h over the highest in free energy of the top and the two sides, with no tunnelling, diffusion or count of equivalent paths. Where two fragments meet, a constant is per site, and is to be multiplied by both coverages. The adsorbate's atoms vibrate harmonically on a rigid slab, with imaginary modes and those under 50 cm⁻¹ raised to that, which understates the entropy of what is loosely bound.", "°C": [200, 300, 400], "forward": {"rev-vdW-DF2_zero_point_change_to_the_top_eV": -0.03, "rev-vdW-DF2_prefactor_over_the_top_at_300_°C_per_s": "3.2e+12", "log10_rate_constant_per_s": {"rev-vdW-DF2": [8.6, 9.3, 9.8], "r²SCAN+rVV10": [7.9, 8.8, 9.3], "optB88-vdW": [7.9, 8.8, 9.3], "RPBE": [8.0, 8.8, 9.4], "range": [0.7, 0.5, 0.5], "range_without_RPBE": [0.7, 0.5, 0.5]}}, "backward": {"rev-vdW-DF2_zero_point_change_to_the_top_eV": -0.02, "rev-vdW-DF2_prefactor_over_the_top_at_300_°C_per_s": "2.3e+12", "log10_rate_constant_per_s": {"rev-vdW-DF2": [5.9, 7.0, 7.8], "r²SCAN+rVV10": [4.7, 6.1, 7.0], "optB88-vdW": [6.2, 7.3, 8.0], "RPBE": [3.9, 5.4, 6.4], "range": [2.3, 1.9, 1.6], "range_without_RPBE": [1.5, 1.2, 1.0]}}}, "in_rev-vdW-DF2": {"apart": {"SiICH2CHCH2*": "C to 1 Si (×2); Si to 1 Pt and 1 Si", "SiCH2CHCH2*": "C to 1 Si (×2); Si to 3 Pt and 2 Si", "I*": "I to 1 Si"}, "along_the_path": {"before": {"eV_against_the_top_on_the_structures_mesh": -0.12, "parting_Si9–I10_Å": 2.59, "bonded": "C to 1 Si (×2); Si to 2 Pt and 1 Si"}, "top": {"eV_against_the_top_on_the_structures_mesh": 0.0, "parting_Si9–I10_Å": 3.04, "bonded": "C to 1 Si (×2); Si to 2 Pt and 1 Si; I to 1 Si"}, "after": {"eV_against_the_top_on_the_structures_mesh": -0.6, "parting_Si9–I10_Å": 5.3, "bonded": "C to 1 Si (×2); Si to 2 Pt and 2 Si; I to 1 Si"}}, "at_the_top": {"bonds_to_the_slab_Å": {"C1–Si(s)": [1.94], "C4–Si(s)": [2.02], "Si9–Si(s)": [2.42], "Si9–Pt(s)": [2.5, 2.63], "I10–Si(s)": [2.74]}, "own_bonds_Å": {"C1–C4": 1.56, "C4–C6": 1.55, "C6–Si9": 1.95, "Si9–I10": 3.04}, "bader_charge_e": -0.88, "bader_charges_e": {"C1": -0.63, "C4": -0.5, "C6": -0.61, "Si9": 1.08, "I10": -0.35}, "work_function_eV": {"clean": 5.07, "with_it": 4.59}, "d_band_centre_of_the_bonded_atoms_when_clean_eV": -3.4, "largest_move_of_a_slab_atom_Å": 0.32, "wavenumbers_cm-1": "53i 36 80 110 143 207 213 258 314 408 479 567 621 676 711 826 964 992 1060 1072 1146 1156 1225 1366 1382 2915 2927 2935 2969 2982", "structure_Å": "C1 0.00 0.00 1.80; H2 1.00 -0.20 2.22; H3 -0.46 0.80 2.40; C4 -0.89 -1.28 1.86; H5 -0.51 -1.94 2.66; C6 -2.36 -0.92 2.20; H7 -2.41 -0.39 3.16; H8 -2.98 -1.83 2.29; Si9 -3.26 0.08 0.80; I10 -3.53 2.69 2.35; Si(s) 0.36 0.64 0.00; Si(s) -0.79 -2.28 0.11; Pt(s) -3.65 1.63 -1.29; Pt(s) -1.70 -0.39 -1.10; Si(s) -5.54 0.33 0.03; Si(s) -4.36 3.68 -0.07"}}, "run_times": ["a search for a fragment's poses with the learned potential PET-MAD (106 atoms): 587 s on 16 vCPUs (Intel Xeon).", "a search for a step's saddles with the learned potential PET-MAD (106 atoms): 1,099 s on 16 vCPUs (AMD EPYC).", "rev-vdW-DF2 search for a saddle and its ends in our DFT code, with the learned potential PET-MAD choosing the steps, 2 runs (106 atoms): 969 to 1,137 s each on 16 vCPUs (AMD EPYC, Intel Xeon).", "rev-vdW-DF2 relaxation of a slab in our DFT code (96 atoms): 43 s on 16 vCPUs (AMD EPYC).", "rev-vdW-DF2 single point on a slab in our DFT code, with a search for lower electronic states, 3 runs (96 to 106 atoms): 25 to 295 s each on 16 vCPUs (AMD EPYC).", "r²SCAN+rVV10 single point on a slab in our DFT code, with a search for lower electronic states, 2 runs (96 to 106 atoms): 137 to 239 s each on 16 vCPUs (AMD EPYC, Intel Xeon).", "optB88-vdW single point on a slab in our DFT code, with a search for lower electronic states, 2 runs (96 to 106 atoms): 42 to 152 s each on 16 vCPUs (AMD EPYC, Intel Xeon).", "RPBE single point on a slab in our DFT code, with a search for lower electronic states, 2 runs (96 to 106 atoms): 25 to 28 s each on 16 vCPUs (AMD EPYC).", "searches for saddles and their ends with a learned potential, and not DFT (106 atoms): 31 s on one shared H100.", "rev-vdW-DF2 force constants of an adsorbate by finite differences in our DFT code, 2 runs (106 atoms): 623 to 762 s each on 16 vCPUs (AMD EPYC)."]}